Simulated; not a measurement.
{"formula": "Ni(UO2)2(AsO4)2·12H2O", "space_group": "P-1", "property": "effective masses", "method": {"name": "r²SCAN+U+rVV10 without spin–orbit coupling or phonons, as the bare bands' conductivity masses, averaged over each edge's carriers at 300 K", "program": "The DFT code and BoltzTraP2 26.3.1"}, "notes": ["A carrier's mass is the harmonic mean over directions.", "The distance to the next band is the least at one k-point, among the states within 0.1 eV of the edge.", "A density-of-states mass is that of one band with both spins which would hold as many carriers.", "The moments are held in their order, which a real crystal may have lost at 300 K. Another order, even of nearly the same energy, can halve or double a heavy mass.", "Values are capped at 50 mₑ. A heavier mass is only rough, and the interpolation's noise can make it far too light.", "These masses can depend strongly on the U, and with the same U two codes differed by a quarter in one of our tests. Real carriers in such a crystal may hop as small polarons, which are left out.", "In reality an actinide's 5f bands are much changed by spin–orbit coupling and by correlation, which are left out, so the figures for any edge that is made of them are only a rough guide.", "Coordinates of k are in the reciprocal axes of the conventional cell.", "The remaining notes are on the crystal's structure and ground state.", "In our tests on oxides of divalent Mn or Ni, the gap in r²SCAN with a U was mostly too narrow, by up to 1.8 eV.", "With spin–orbit coupling a gap in r²SCAN+U+rVV10 is usually too narrow, so it needn't be nearer the real one than the gap without.", "r²SCAN+U+rVV10 can choose the wrong magnetic order, or give one to a crystal that really has none."], "caution": "Some of these results are doubtful; see the notes after them.", "values": {"electron_mass_mₑ": "over 50", "electron_masses_by_direction_mₑ": {"at 14° from [1−10]": "over 50", "at 14° from [110]": "over 50", "normal to the ab plane": "over 50"}, "electron_mass_within_layers_mₑ": "over 50", "electron_density_of_states_mass_mₑ": 34, "effective_density_of_conduction_states_at_300_K_per_cm3": 4.9e+21, "conduction_bottom_at": "Γ", "distance_to_the_next_conduction_band_of_its_spin_eV": 0.0, "distance_to_the_conduction_bottom_of_the_other_spin_eV": 0.0, "hole_mass_mₑ": "over 50", "hole_masses_by_direction_mₑ": {"along b": "over 50", "at 26° from the normal to the bc plane": "over 50", "at 9° from [101]": "over 50"}, "hole_mass_within_layers_mₑ": "over 50", "hole_density_of_states_mass_mₑ": 14, "effective_density_of_valence_states_at_300_K_per_cm3": 1.3e+21, "valence_top_at": "zone-boundary point k = (0, 0, 0.5)", "distance_to_the_next_valence_band_of_its_spin_eV": 0.17, "distance_to_the_valence_top_of_the_other_spin_eV": 0.22}, "structure": {"cell": {"a": 7.046, "b": 7.05, "c": 11.045, "alpha": 82.41, "beta": 81.6, "gamma": 89.02}, "sites": [["Ni", "1a", 0, 0, 0], ["U", "2i", 0.2296, 0.7284, 0.5813], ["H", "2i", 0.0705, 0.7422, 0.1822], ["H", "2i", 0.0574, 0.1061, 0.7472], ["H", "2i", 0.1754, 0.4521, 0.2682], ["H", "2i", 0.1886, 0.4449, 0.1278], ["H", "2i", 0.183, 0.7415, 0.8981], ["H", "2i", 0.272, 0.1448, 0.0944], ["H", "2i", 0.2697, 0.2524, 0.9608], ["H", "2i", 0.346, 0.8717, 0.9123], ["H", "2i", 0.3831, 0.3446, 0.7535], ["H", "2i", 0.4433, 0.6198, 0.1769], ["H", "2i", 0.4342, 0.0994, 0.2619], ["H", "2i", 0.4659, 0.9187, 0.1907], ["As", "2i", 0.2563, 0.2451, 0.5025], ["O", "2i", 0.0184, 0.15, 0.827], ["O", "2i", 0.0897, 0.3267, 0.4132], ["O", "2i", 0.1832, 0.6847, 0.7468], ["O", "2i", 0.1852, 0.2075, 0.0384], ["O", "2i", 0.1751, 0.0458, 0.5962], ["O", "2i", 0.2151, 0.5271, 0.1875], ["O", "2i", 0.2226, 0.8191, 0.9568], ["O", "2i", 0.2983, 0.4095, 0.593], ["O", "2i", 0.2701, 0.7676, 0.4164], ["O", "2i", 0.4415, 0.0581, 0.1804], ["O", "2i", 0.4398, 0.303, 0.8278], ["O", "2i", 0.4563, 0.2042, 0.4057]], "relaxed_in": "r²SCAN+U+rVV10 (U = 2.4 eV on Ni)", "starting_structure": "a calculated one from the Materials Project"}, "ground_state": {"method": "r²SCAN+U+rVV10", "program": "dft", "energy_above_hull_meV_per_atom": 0, "magnetic_order": "ferromagnetic", "kind_of_order_is_decided_in_this_method": false}, "notes_on_the_results": {"notes": ["The conduction band comes within 0.02 eV of its bottom at the zone-boundary point k = (0, 0, 0.5) too.", "Electrons, whose edge lies at Γ: 420 mₑ at 14° from [1−10], 690 at 14° from [110] and over 100000 normal to the ab plane, with a harmonic mean of 780. Within the layers the mass runs from 420 mₑ at 13° from [1−10] to 690 at 14° from [110], with a harmonic mean of 520. Their band comes within 0.02 eV of that edge at the zone-boundary point k = (0, 0, 0.5), where the gap counts as direct. Their density-of-states mass, that of one band with both spins which would hold as many carriers as all their valleys do, is 33.8 mₑ. At the edge's own wavevector, the next band of its spin lies 0.01 eV higher. Among the states within 0.1 eV of the edge, that vertical distance falls to zero. The other spin's edge lies at about the same level.", "Holes, whose edge lies at the zone-boundary point k = (0, 0, 0.5): 140 mₑ along b, 1100 at 26° from the normal to the bc plane and 2200 at 9° from [101], with a harmonic mean of 350. Within the layers the mass runs from 140 mₑ along b to 1300 at 2° from a, with a harmonic mean of 250. Their density-of-states mass, that of one band with both spins which would hold as many carriers as all their valleys do, is 14.1 mₑ. At the edge's own wavevector, the next band of its spin lies 0.19 eV lower. Among the states within 0.1 eV of the edge, that vertical distance falls to about 0.17 eV. The other spin's edge lies about 0.22 eV lower.", "HSE06 puts the valence top in the other spin, so the holes' masses may differ from these.", "The gap of these bands, 2.40 eV, is well under HSE06's, 4.22, but HSE06 can overstate the gaps of such compounds, so either may be the nearer.", "A check of the slopes at some points suggests that the interpolation makes the electrons about 9% too heavy.", "The remaining notes are on the crystal's structure and ground state.", "The magnetic order is undecided, since the lowest states are too close to rank with confidence. The spins lie 7.0 Å or more apart and hardly couple, so they would be paramagnetic at all but the lowest temperatures."], "on_the_method": {"known_error": "We have no test on magnets or on bands as narrow as its electrons' and holes', whose masses depend strongly on the functional and the U, and whose real carriers often hop as small polarons."}}, "run_times": {"this_property": ["r²SCAN+U+rVV10 single point with band energies, 5 runs (53 atoms, 90 k-points, spin-polarised): from 2.5 min (bands at 1 k-point) to 6.5 min (bands at 320 k-points) on 16 vCPUs (AMD EPYC), summing to 20 min.", "BoltzTraP2, band interpolation and Boltzmann transport (53 atoms, 20 bands, 55 irreducible k-points): 7 s on 4 vCPUs (AMD EPYC).", "Together these used 5.4 vCPU-hours."]}}